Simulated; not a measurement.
{"formula": "Ba3Fe2NbO9", "space_group": "P-3m1", "property": "relaxed structure and formation energy", "method": {"name": "r²SCAN+U (U = 2.5 eV on Fe)", "program": "dft", "known_error": "On oxides and halides with a U in our tests, it missed measured formation enthalpies by 0.03 eV per atom and volumes by 1% on average. Its competing phases and elements may have used any of our builds. Put on one zero, their energies agreed within 0.13 meV per atom in nine of ten, but about one magnetic run in fifty ended in another state."}, "notes": ["A learned potential took the relaxation's first steps, and DFT finished it. No distortion of lower symmetry was looked for, except any that an order of spins or orbitals brings, so the crystal may be unstable against one.", "The hull is built from a list of measured and predicted phases of these elements, in the same method. Most of those were relaxed by a learned potential and then loosely by DFT, which in a few left the potential's cell as it was.", "The energies of the metals with a U, and of O₂, F₂ and Cl₂, each have a shift that is fitted to measured formation enthalpies.", "The states at the Fermi level are averaged over about 0.1 eV.", "A label such as Ba1 counts that element's sites, in the structure's order.", "The formation energy is relative to bcc Ba, Fe's fitted energy, bcc Nb and O₂'s fitted energy.", "Our list of phases has no other structure of this formula, so none was compared.", "r²SCAN+U can choose the wrong magnetic order, or give one to a crystal that really has none."], "caution": "Some of these results are doubtful; see the notes after them.", "structure": {"cell": {"a": 5.689, "c": 6.993}, "sites": [["Ba", "1a", 0, 0, 0], ["Ba", "2d", "1/3", "2/3", 0.3271], ["Fe", "2d", "1/3", "2/3", 0.8389], ["Nb", "1b", 0, 0, 0.5], ["O", "3e", 0.5, 0, 0], ["O", "6i", 0.1656, 0.8344, 0.665]], "relaxed_in": "r²SCAN+U (U = 2.5 eV on Fe)", "before_relaxation": {"source": "a calculated one from the Alexandria database", "space_group": "P-3m1", "cell": {"a": 5.762, "c": 7.095}, "sites": [["Ba", "1a", 0, 0, 0], ["Ba", "2d", "1/3", "2/3", 0.3268], ["Fe", "2d", "1/3", "2/3", 0.8378], ["Nb", "1b", 0, 0, 0.5], ["O", "3e", 0.5, 0, 0], ["O", "6i", 0.1659, 0.8341, 0.6651]]}}, "values": {"formation_energy_eV_per_atom": -2.666, "energy_above_hull_meV_per_atom": 24, "band_gap_eV": 0.0, "states_at_fermi_level_per_eV_per_atom": 0.1, "unenhanced_sommerfeld_coefficient_mJ_per_K2_per_mol_of_atoms": 0.24, "density_g_per_cm3": 6.44, "volume_Å3_per_atom": 13.06, "magnetic_order": "ferromagnetic", "kind_of_order_is_decided_in_this_method": false, "net_moment_μB_per_formula_unit": 9.0, "dimensions_of_bonding": 3, "is_polar": false, "nearest_neighbours_Å": {"Fe–O": 1.99, "Nb–O": 2.0, "Ba–O": 2.82}, "neighbours": {"Ba1": "12 O (6 at 2.84 and 6 at 2.85 Å) [BaO₁₂ cuboctahedron]", "Ba2": "12 O (3 at 2.82, 6 at 2.84 and 3 at 2.88 Å) [BaO₁₂ cuboctahedron]", "Fe": "6 O (3 at 1.99 and 3 at 2.05 Å) [FeO₆ octahedron]", "Nb": "6 O at 2.00 Å [NbO₆ octahedron]", "O1": "2 Fe at 1.99 Å (180° apart) and 4 Ba (2 at 2.82 and 2 at 2.84 Å)", "O2": "1 Nb at 2.00 Å, 1 Fe at 2.05 Å (Nb–O–Fe 179°) and 4 Ba (2 at 2.84, 1 at 2.85 and 1 at 2.88 Å)"}, "shortest_distances_of_other_pairs_Å": {"Ba–Fe": 3.41, "Ba–Nb": 3.5, "Fe–Fe": 3.98}, "lowest_mixture_of_other_formulas": [{"formula": "Ba2FeNbO6", "space_group": "Fm-3m", "share_of_atoms": 0.667, "formation_energy_eV_per_atom": -2.931, "structure_is_from": "the Materials Project"}, {"formula": "BaFeO3", "space_group": "R3m", "share_of_atoms": 0.333, "formation_energy_eV_per_atom": -2.208}], "energy_above_that_mixture_meV_per_atom": 24}, "notes_on_the_results": {"notes": ["Through its 12 O, Ba1 shares faces with 6 Ba, 6 Fe and 2 Nb, and corners with 12 Ba. Through its 12 O, Ba2 shares faces with 6 Ba, 5 Fe and 3 Nb, and corners with 12 Ba. Through its 6 O, Fe shares faces with 8 Ba, and corners with 3 Fe (Fe–O–Fe 180°) and 3 Nb. Through its 6 O, Nb shares faces with 8 Ba, and corners with 6 Fe.", "The magnetic order is undecided, since the lowest states are too close to rank with confidence.", "The Fe ions lie on a symmetry axis and, by a rough count from the net moment, may have their d level partly filled, and no run started from a Jahn–Teller distortion that alternates from ion to ion. So r²SCAN+U could have missed a gap that needs such a distortion, or an order of the orbitals or charges.", "Occupations of the d shells' natural orbitals, out of 1 for each spin, with U = 2.5 eV on Fe: Fe, majority 1.00 × 3, 0.95 × 2 and minority 0.25 × 2, 0.13 × 3.", "The electrons with a U may settle in several states, and this is the lowest that a search found in this cell.", "It has no gap, as the valence and conduction bands overlap, by at least 0.47 eV.", "The crystal comes out as a metal with its U, which suits insulators: a U favours moments, and an order of charges or orbitals that would open a gap can be missed."]}, "run_times": {"relaxation_and_ground_state": ["The learned potential PET-OMat, first guess at the structure, which DFT may not use (15 atoms): 8 s on 4 vCPUs (AMD EPYC).", "r²SCAN+U single point, 7 runs (15 atoms, spin-polarised): from 12 s (36 k-points, light settings) to 35 s (144 k-points, light settings) on 4 vCPUs (AMD EPYC), summing to 2.1 min.", "r²SCAN+U single point, 13 runs (spin-polarised): from 13 s (30 atoms, 72 k-points, light settings) to 1.9 min (60 atoms, 144 k-points) on 16 vCPUs (AMD EPYC), summing to 8.4 min.", "r²SCAN+U search for the lowest filling of the orbitals, 3 runs (spin-polarised, light settings): from 7 s (15 atoms, 18 k-points) to 74 s (30 atoms, 12 k-points) on 4 vCPUs (AMD EPYC), summing to 91 s.", "r²SCAN+U relaxation, 4 runs (spin-polarised): from 22 s (15 atoms, 243 k-points, 6 steps) to 1.9 min (60 atoms, 54 k-points, 7 steps) on 16 vCPUs (AMD EPYC), summing to 3.7 min.", "r²SCAN+U single point (15 atoms, 144 k-points, light settings): 12 s on 4 vCPUs (AMD EPYC).", "r²SCAN+U single point, 2 runs (30 atoms, 36 k-points, spin-polarised): 12 to 20 s each on 16 vCPUs (AMD EPYC).", "r²SCAN+U relaxation (30 atoms, 108 k-points, spin-polarised, 6 steps): 61 s on 16 vCPUs (AMD EPYC).", "r²SCAN+U single point with band energies, 4 runs (15 atoms, 576 k-points, spin-polarised): from 18 s (bands at 14 k-points) to 46 s (bands at 394 k-points) on 16 vCPUs (AMD EPYC), summing to 2.1 min.", "Together these used 4.5 vCPU-hours."]}}